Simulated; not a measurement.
{"formula": "Tl4SiS4", "space_group": "Cc", "property": "point defect", "of": {"defect": "O on S's site", "site": ["S", "4a", 0.4693, 0.0641, 0.6211]}, "method": {"name": "r²SCAN+rVV10 supercell at one k-point, searched from several starting structures in PBEsol, corrected for its size, and set against HSE06's band edges", "program": "VASP 6.6.1, with our DFT code for the band edges and the permittivity, and pydefect 0.10.1 for the correction"}, "notes": ["Charges from +2 to −2 were calculated, in a supercell of 54 atoms whose images lie 11.2 Å apart. There, at one mean-value k-point, away from Γ, VASP relaxed 20 defect structures with PBEsol, and then, with r²SCAN+rVV10, the best at each charge that the defect held. A relaxation stops, often at its first step in the second functional, once it is predicted to gain under 4 meV more in the first or 8 meV in the second, and that gain is counted. One that runs out of steps may have up to 50 meV left. The size correction (after Kumagai and Oba) uses a static permittivity of 20 to 35 by axis. Of three sites it is on the one that is lowest at a charge of 0, by 0.09 and 0.15 eV in PBEsol. Its other charges were started only there, and on another site its levels may differ. Of the four sites that S has, only three were calculated.", "O₂ is taken as no richer than at 1000 K and 1 bar, and all else is at 0 K.", "The remaining notes are on the crystal's structure and ground state.", "The gap in r²SCAN+rVV10 is typically 20 to 30% too narrow, by our tests.", "With spin–orbit coupling a gap in r²SCAN+rVV10 is usually too narrow, so it needn't be nearer the real one than the gap without."], "caution": "Some of these results are doubtful; see the notes after them.", "structure": {"cell": {"a": 12.526, "b": 11.184, "c": 7.513, "beta": 112.79}, "sites": [["Tl", "4a", 0, -0.0022, 0], ["Tl", "4a", 0.0902, 0.2909, 0.4738], ["Tl", "4a", 0.1625, 0.374, 0.9953], ["Tl", "4a", 0.2967, 0.1133, 0.9042], ["Si", "4a", 0.3731, 0.2102, 0.4487], ["S", "4a", 0.2066, 0.1475, 0.2644], ["S", "4a", 0.3523, 0.3484, 0.6271], ["S", "4a", 0.456, 0.2779, 0.2709], ["S", "4a", 0.4693, 0.0641, 0.6211]], "relaxed_in": "r²SCAN+rVV10", "starting_structure": "a calculated one from the Materials Project"}, "values": {"host_band_gap_eV": 2.44, "stable_charges": [0, -2], "further_charges_may_be_stable": true, "transition_levels": [{"charges": "0/-2", "above_valence_band_eV": null, "below_conduction_band_eV": null}], "formation_energy_with_fermi_level_at_valence_band_top_eV": {"0": 1.05, "-2": 5.77}, "formation_energy_with_fermi_level_in_mid_gap_eV": 1.05, "growth_for_these_energies": {"favours_the_defect": "most", "chemical_potentials_from_elements_at_0_K_eV": {"O": -3.06, "S": -0.04}, "in_equilibrium_with": ["solid Tl₂S from the Materials Project", "solid SiO₂ from the Materials Project"]}}, "ground_state": {"method": "r²SCAN+rVV10", "program": "our DFT code", "energy_above_hull_meV_per_atom": 0, "magnetic_order": "none"}, "notes_on_the_results": {"notes": ["Aligned by the mean electrostatic potential, HSE06's valence-band top lies 0.21 eV below r²SCAN+rVV10's, and its conduction-band bottom 0.12 eV above r²SCAN+rVV10's, whose gap is 2.11 eV with the supercell's settings. These values leave out spin–orbit coupling, which narrows the ground state's gap by 0.27 eV. Unless it is said below, a deep level stays put while those edges move, so its depth changes by that edge's shift.", "It isn't clear whether one of its orbitals shifts with a band edge from r²SCAN to HSE06, which leaves its acceptor level unsettled.", "At a charge of 0, it has 1 Si at 1.63 Å, where S had 1 Si at 2.14 Å, and lies 0.6 Å off the site. At a charge of −2, with two unpaired electrons and 51% of the atoms' spin on four Tl, it has 1 Si at 1.63 Å, where S had 1 Si at 2.14 Å, and lies 0.7 Å off the site, and 2 Tl atoms have moved 0.6 to 0.7 Å towards the defect's site.", "The spin isn't settled, since with no unpaired electrons the charge of −2 lies only about 0.05 eV higher than with two.", "These numbers aren't settled, and are only for information. With the Fermi level at the valence-band top, the formation energy came out at 3.43 eV at a charge of −1. Counted from the valence-band top, the runs put the level (0/−2) at 2.36 eV.", "With the Fermi level at the valence-band top, the formation energy is 2.11 eV at a charge of +2. By these runs that charge is never stable, and in a larger cell the defect may not keep it.", "Each charge's spin was chosen at a k-point that splits degenerate levels, and in PBEsol unless another came close there, so a higher one may be the true one. An electron that might trap itself beside it wasn't sought. Only the nearest neighbours are listed, so longer bonds may be left out. In such a compound of Tl, HSE06's gap may be too wide as well as too narrow, and the levels' depths err with it. The edges' error also passes into the formation energies of charged states, and of those with a shallow or localised carrier."], "on_the_method": {"known_error": "This sort of defect wasn't checked systematically, but donors' levels deeper than 0.1 eV were 0.4 eV from measured ones on average, and anion vacancies' 0.6 eV; formation energies were 0.5 eV off for Schottky and Frenkel pairs, nearly all in halides, and a like calculation of neutral oxygen vacancies was 0.8 eV off."}}, "run_times": {"this_property": ["Our DFT code, r²SCAN single point (18 atoms, 24 k-points): 22 s on 4 vCPUs (AMD EPYC).", "Our DFT code, r²SCAN single point (18 atoms, 80 k-points): 15 s on 16 vCPUs (AMD EPYC).", "Our DFT code, r²SCAN single point with band energies, 3 runs (18 atoms, 24 k-points): from 13 s (bands at 27 k-points) to 25 s (bands at 68 k-points) on 16 vCPUs (AMD EPYC), summing to 58 s.", "Our DFT code, HSE06 single point with band energies (18 atoms, 3×3×3 k-mesh, bands at 3 k-points): 2.0 min on 16 vCPUs (AMD EPYC).", "Our DFT code, r²SCAN single point with band energies (18 atoms, 36 k-points, bands at 4 k-points): 28 s on 4 vCPUs (Intel Xeon).", "Our DFT code, r²SCAN DFPT Γ-point phonons, permittivity and Born charges with their ground state (18 atoms, 36 k-points, further k-points of its own for the field's response): 93 s on 16 vCPUs (Intel Xeon).", "Our DFT code, r²SCAN DFPT Γ-point phonons with their ground state (18 atoms, 120 k-points): 92 s on 16 vCPUs (AMD EPYC).", "pydefect, finite-size charge corrections, 20 runs: 2 to 3 s each on 4 vCPUs, summing to 44 s.", "Its runs, timed or not, include those on the perfect crystal, and any on an element, but not those behind its hull of competing phases."]}}